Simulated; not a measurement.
{"formula": "FeZrF6", "space_group": "P-1", "property": "electric field gradients and quadrupole couplings", "method": {"name": "r²SCAN+U (U = 2.5 eV on Fe)", "program": "dft", "known_error": "In our tests on 74 crystals, none a known magnet or with a U, 83 quadrupole couplings lay typically 10% from the measured ones, but small ones can be far off, and in four salts with nearly degenerate d orbitals Fe's Mössbauer splittings were mostly 1.6 to 3 times too large."}, "notes": ["The gradients are for atoms at rest. Vzz is the tensor's principal value of largest size. A coupling is the size of eQVzz/h, for the isotope's tabulated quadrupole moment Q (Stone, IAEA, INDC(NDS)-0833, 2021). A site's number counts its element's sites in the structure's order.", "The gradients are those of the magnetic state, whose order, uneven filling of the orbitals or slight distortion can give a site a gradient or an asymmetry that the structure's symmetry forbids. Where it makes a site's atoms differ, the largest is given. An NQR line leaves out the hyperfine field of that order, which would split it.", "The remaining notes are on the crystal's structure and ground state.", "In our tests on five chlorides and bromides, the gap in r²SCAN with a U was up to 1.5 eV too narrow. We have tested no fluoride, whose gap may be several eV too narrow.", "r²SCAN+U can choose the wrong magnetic order, or give one to a crystal that really has none."], "caution": "The crystal's structure or ground state is in some doubt; see the notes after the results.", "structure": {"cell": {"a": 5.46, "b": 5.521, "c": 5.687, "alpha": 61.53, "beta": 61.83, "gamma": 60.25}, "sites": [["Fe", "1a", 0, 0, 0], ["Zr", "1h", 0.5, 0.5, 0.5], ["F", "2i", 0.1651, 0.3443, 0.7452], ["F", "2i", 0.2478, 0.8349, 0.2526], ["F", "2i", 0.3455, 0.7469, 0.743]], "relaxed_in": "r²SCAN+U (U = 2.5 eV on Fe)", "starting_structure": "a calculated one from the Open Quantum Materials Database"}, "values": {"sites": {"Fe": {"Vzz_1e21_V_per_m2": 19.8, "asymmetry": 0.03}, "Zr": {"Vzz_1e21_V_per_m2": 2.96, "asymmetry": 0.19, "Vzz_axis": "towards a neighbouring F", "isotope": "91Zr", "quadrupole_coupling_size_MHz": 12.6, "highest_NQR_line_MHz": 3.75}, "F1": {"Vzz_1e21_V_per_m2": 6.03, "asymmetry": 0.18}, "F2": {"Vzz_1e21_V_per_m2": 6.81, "asymmetry": 0.1}, "F3": {"Vzz_1e21_V_per_m2": 5.99, "asymmetry": 0.19}}}, "ground_state": {"method": "r²SCAN+U", "program": "dft", "energy_above_hull_meV_per_atom": 20, "magnetic_order": "antiferromagnetic"}, "notes_on_the_results": {"notes": ["The remaining notes are on the crystal's structure and ground state.", "The crystal's relaxation moved far from the starting structure.", "The electrons with a U may settle in several states, and this is the lowest that a search found in this cell."]}, "run_times": {"this_property": ["r²SCAN+U single point with electric field gradients (16 atoms, 196 k-points, spin-polarised): 18 s on 16 vCPUs (Intel Xeon)."]}}